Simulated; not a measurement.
{"formula": "Ca2Ni2Sn3", "space_group": "C2/m", "property": "electric field gradients and quadrupole couplings", "method": {"name": "r²SCAN", "program": "our DFT code", "known_error": "In our tests on 74 crystals, 83 quadrupole couplings of various elements lay typically 10% from the measured ones, and within 25% four times in five, though small ones can be far off."}, "notes": ["The gradients are for atoms at rest. Vzz is the tensor's principal value of largest size. A coupling is the size of eQVzz/h, for the isotope's tabulated quadrupole moment Q (Stone, IAEA, INDC(NDS)-0833, 2021). A site's number counts its element's sites in the structure's order.", "Spin–orbit coupling is left out, which can move the gradients at and beside Sn. In our tests it moved some heavy elements' by next to nothing, and Bi's in Bi₂Se₃ by over half.", "The gradient at Ni is less sure than the known error says. In our repeats of gradients over 0.3 × 10²¹ V/m² that passed our other checks, our DFT code's and VASP's sizes differed by over a quarter at 17 of 48 sites of Ni and 12 of 44 of Ir, against 4% of all others."], "caution": "Some of these results are doubtful; see the notes after them.", "structure": {"cell": {"a": 10.947, "b": 4.174, "c": 7.412, "beta": 117.49}, "sites": [["Ca", "4i", 0.3542, 0, 0.211], ["Ni", "4i", 0.3699, 0, 0.7762], ["Sn", "2a", 0, 0, 0], ["Sn", "4i", 0.1313, 0, 0.4549]], "relaxed_in": "r²SCAN", "starting_structure": "a calculated one from the Alexandria database"}, "values": {"sites": {"Ca": {"Vzz_1e21_V_per_m2": -1.77, "asymmetry": 0.57, "Vzz_axis": "along a (towards a neighbouring Ni)", "isotope": "43Ca", "quadrupole_coupling_size_MHz": 1.75, "highest_NQR_line_MHz": 0.361}, "Ni": {"Vzz_1e21_V_per_m2": 3.22, "asymmetry": 0.98, "isotope": "61Ni", "quadrupole_coupling_size_MHz": 12.6, "highest_NQR_line_MHz": 7.26}, "Sn1": {"Vzz_1e21_V_per_m2": 17.2, "asymmetry": 0.4}, "Sn2": {"Vzz_1e21_V_per_m2": 14.1, "asymmetry": 0.11}}}, "ground_state": {"method": "r²SCAN", "program": "our DFT code", "energy_above_hull_meV_per_atom": 94, "magnetic_order": "none"}, "notes_on_the_results": {"notes": ["At Ni, Sn1 and Sn2, a coarser mesh of k-points may change the gradient by up to a quarter, or by 0.04 × 10²¹ V/m² where it is small.", "Where the asymmetry is near 1, Vzz's sign and axis say little."]}, "run_times": {"this_property": ["Our DFT code, r²SCAN single point with electric field gradients, 2 runs (7 atoms): 20 s (1,344 k-points) and 35 s (2,673 k-points) on 16 vCPUs (AMD EPYC)."]}}